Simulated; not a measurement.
{"formula": "HfCr4Al", "space_group": "F-43m", "property": "Bader charges", "method": {"name": "r²SCAN, with Bader's analysis of the density", "program": "our DFT code", "known_error": "In our tests on over 100 crystals, our DFT code's and VASP's mean charges of an element differed by 0.01 e in the median, and by about 0.3 e at most, in perchlorates, where our DFT code's match a calculation with all the electrons."}, "notes": ["A Bader charge is not an oxidation state: in a salt it's usually smaller, and in an alloy it also counts how the atoms share the space.", "Our own script averages the atoms' charges, and gives any maximum of the density on a bond between two like atoms of a non-metal or metalloid to those atoms.", "Electrons between the atoms, as in an electride, count as an atom's unless the density has a maximum there.", "The values leave out spin–orbit coupling.", "The remaining notes are on the crystal's structure and ground state.", "r²SCAN puts the magnetic metals Cr, Fe and Co too low in energy beside many of their compounds, so one that has been made can seem unstable, most of all where that element is among its competing phases.", "r²SCAN can give a metal moments that are too large, or that the real one lacks, and can choose the wrong order."], "caution": "The crystal's structure or ground state is in some doubt; see the notes after the results.", "values": {"mean_charges_e": {"Hf": 1.17, "Cr": -0.36, "Al": 0.27}, "mean_basin_volumes_Å3": {"Hf": 15.7, "Cr": 15.2, "Al": 15.2}}, "structure": {"cell": {"a": 7.158}, "sites": [["Hf", "4a", 0, 0, 0], ["Cr", "16e", 0.6245, 0.6245, 0.6245], ["Al", "4c", 0.25, 0.25, 0.25]], "relaxed_in": "r²SCAN", "starting_structure": "a calculated one from the Alexandria database"}, "ground_state": {"method": "r²SCAN", "program": "our DFT code", "energy_above_hull_meV_per_atom": 289, "magnetic_order": "antiferromagnetic"}, "notes_on_the_results": {"notes": ["The remaining notes are on the crystal's structure and ground state.", "In its magnetic order, a distortion strains the crystal by up to 2.1% and shifts atoms by up to 0.09 Å, which is averaged out in the structure that is given."]}, "run_times": {"this_property": ["Our DFT code, r²SCAN single point with Bader charges (12 atoms, 500 k-points, spin-polarised): 61 s on 16 vCPUs (Intel Xeon)."]}}